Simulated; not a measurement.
{"formula": "RbLiSnCl4", "space_group": "P2_1/m", "property": "orbital make-up of the electronic states", "method": {"name": "r²SCAN+rVV10, with Löwdin's projections of the states", "program": "our DFT code", "known_error": "In our tests on 61 crystals, our DFT code and VASP agreed within 0.05 eV on a centre and 1 point on a share nine times in ten, but another choice of orbitals often changes a share by 10 to 60% of itself, and typically moves a centre by 0.1 eV, or by 0.3 for an early metal's d and 0.7 for a metal's p."}, "notes": ["Our DFT code projects the states on free atoms' orbitals, made orthogonal by Löwdin's method, and our own script averages over energy, so counts and shares are approximate.", "A shell's centre is the mean energy of the middle 80% of its filled states, over all its element's atoms, and its marks are the means around their 10% and 90% points. Its count includes its share of the bonds, so a formally empty shell has one too.", "Energies are from the valence-band top, and states are counted down to −17 eV. A shell may have gaps between its marks, so its centre is a mean and needn't be a level. Weight in a distant band can pull a mark far out, and the centre too.", "The shares of the highest filled and the lowest empty state are means over any states that are degenerate with them. Those within 0.3 eV can differ, since a flatter band nearby can outweigh that state.", "The rest of the states lies in shells that aren't named, such as most elements' outer s, or in no orbital, as between the atoms. Most metals' empty p shells aren't projected on, so their neighbours' counts and shares take in part of that weight.", "These states are calculated without spin–orbit coupling, which would split Rb 4p and Sn 5p.", "The remaining notes are on the crystal's structure and ground state.", "The gap of a halide in r²SCAN+rVV10 is typically 25 to 35% too narrow, by our tests."], "structure": {"cell": {"a": 6.634, "b": 6.897, "c": 9.025, "beta": 110.93}, "sites": [["Rb", "2e", 0.236, 0.25, 0.4511], ["Li", "2e", 0.7348, 0.25, 0.8143], ["Sn", "2e", 0.2841, 0.25, 0.9839], ["Cl", "2e", 0.8995, 0.25, 0.6365], ["Cl", "2e", 0.9526, 0.25, 0.081], ["Cl", "4f", 0.4967, 0.0097, 0.2175]], "relaxed_in": "r²SCAN+rVV10", "starting_structure": "a calculated one from the Alexandria database"}, "values": {"filled_shells": {"Rb 4p": {"electrons_per_atom": 6.0, "centre_eV": -9.35, "lower_mark_eV": -9.4, "upper_mark_eV": -9.3}, "Sn 5s": {"electrons_per_atom": 1.9, "centre_eV": -4.31, "lower_mark_eV": -7.0, "upper_mark_eV": -0.2}, "Sn 5p": {"electrons_per_atom": 1.3, "centre_eV": null, "lower_mark_eV": null, "upper_mark_eV": -1.6}, "Cl 3p": {"electrons_per_atom": 5.6, "centre_eV": -2.05, "lower_mark_eV": -3.6, "upper_mark_eV": -0.9}}, "shares_within_0.3_eV_of_the_valence_band_top_percent": {"Cl 3p": 67, "Sn 5s": 28, "Sn 5p": 3, "the rest": 2}, "shares_within_0.3_eV_of_the_conduction_band_bottom_percent": {"Sn 5p": 76, "Cl 3p": 14, "the rest": 10}, "shares_of_the_highest_filled_state_percent": {"Cl 3p": 69, "Sn 5s": 27, "Sn 5p": 2, "the rest": 1}, "shares_of_the_lowest_empty_state_percent": {"Sn 5p": 74, "Cl 3p": 15, "the rest": 11}}, "ground_state": {"method": "r²SCAN+rVV10", "program": "our DFT code", "energy_above_hull_meV_per_atom": 56, "magnetic_order": "none"}, "notes_on_the_results": {"notes": ["Part of Sn 5p lies far down, among the s bands, which pull its lower mark down to −14.6 eV, and can pull its centre too, which comes out at −4.38 eV, so neither is given as a value.", "The highest energy at which Rb 4p holds most of the states is −9.27 eV, and the next band begins 3.00 eV above that."]}, "run_times": {"this_property": ["Our DFT code, r²SCAN+rVV10 single point with density of states (14 atoms, 48 k-points, 504-point k-mesh for the density of states): 51 s on 16 vCPUs (Intel Xeon)."]}}